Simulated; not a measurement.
{"formula": "Na3Cr3NbS8", "space_group": "R-3m", "property": "band gap", "method": {"name": "HSE06, without phonons or spin–orbit coupling", "program": "dft", "known_error": "In our tests on 44 magnetic insulators of 3d metals, HSE06 missed the measured gap, mostly an edge of absorption, by 0.7 eV on average, and was usually too wide."}, "notes": ["The least direct gap is taken within one spin.", "HSE06's band edges were sought on its k-mesh, at points where the ground state's bands lie at or near their edges, and where its own levels pointed to a narrower gap. So a place that symmetry doesn't fix is usually taken from those bands, and is only rough.", "HSE06 can open a false gap in a magnetic chalcogenide, pnictide or intermetallic compound of V, Cr, Fe, Co or Ni that is really a metal, or make a real gap far too wide: in one of our tests three times the measured one.", "Coordinates of k are in the reciprocal axes of the conventional cell.", "The remaining notes are on the crystal's structure and ground state.", "Without a U, r²SCAN can turn an insulating sulfide or selenide with moments into a metal, as r²SCAN did GaV₄S₈ in our tests, though most such metals had no gap in HSE06 either.", "r²SCAN can give a metal moments that are too large, or that the real one lacks, and can choose the wrong order."], "caution": "The crystal's structure or ground state is in some doubt; see the notes after the results.", "values": {"band_gap_eV": 0.81, "gap_type": "indirect", "valence_top_at": "near k = (0.3, 0.3, 0)", "conduction_bottom_at": "Γ", "least_direct_gap_eV": 1.26, "least_direct_gap_at": "near k = (0, 0.25, 0.5)"}, "structure": {"cell": {"a": 7.044, "c": 19.868}, "sites": [["Na", "9d", 0.5, 0, 0.5], ["Cr", "9e", 0.5, 0, 0], ["Nb", "3a", 0, 0, 0], ["S", "6c", 0, 0, 0.2672], ["S", "18h", 0.1619, 0.8381, 0.5976]], "relaxed_in": "r²SCAN", "starting_structure": "a calculated one from the Alexandria database"}, "ground_state": {"method": "r²SCAN", "program": "dft", "energy_above_hull_meV_per_atom": 47, "band_gap_eV": 0.0, "magnetic_order": "ferrimagnetic", "kind_of_order_is_decided_in_this_method": false}, "notes_on_the_results": {"notes": ["Both edges belong to the minority spin.", "The structure was relaxed as a metal's, since r²SCAN leaves it no gap.", "The remaining notes are on the crystal's structure and ground state.", "The magnetic order is undecided, since the lowest states are too close to rank with confidence.", "The ground state's Fermi level lies about 0.4 eV above a gap of about 0.7 eV, with 1 electron between them for every 15 atoms."]}, "run_times": {"this_property": ["HSE06 single point with band energies (15 atoms, 4×4×4 k-mesh, bands at 4 k-points, spin-polarised): 2.6 min on 16 vCPUs (Intel Xeon).", "HSE06 single point with band energies (15 atoms, 4×4×4 k-mesh, bands at 4 k-points, spin-polarised): 2.0 min on 32 vCPUs (Intel Xeon).", "PBEsol+U single point, 3 runs (15 atoms, 2×2×2 k-mesh, spin-polarised): 12 to 14 s each on 4 vCPUs (Intel Xeon), summing to 39 s.", "PBEsol+U search for the lowest filling of the orbitals (15 atoms, 2×2×2 k-mesh, spin-polarised, light settings): 2.6 min on 4 vCPUs (Intel Xeon).", "PBEsol+U single point, 5 runs (15 atoms, 2×2×2 k-mesh, spin-polarised): 9 to 25 s each on 4 vCPUs (Intel Xeon), summing to 81 s.", "Together these used 2.1 vCPU-hours."]}}